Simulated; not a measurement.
{"fragment": "CHNH2", "formula": "CH3N", "face": "CoSi₂(111)", "about": "Part of a network of reactions for the thermal atomic layer deposition of CoSi2 on itself. The slab was cut from the crystal at rev-vdW-DF2's lattice (a = 5.349 Å), and is 10.7 Å thick, with its lowest 50% of atoms held and Si outermost. In rev-vdW-DF2 it had the lowest surface energy of 18 endings of 9 low-index faces that aren't polar, each in its smallest cell, at chemical potentials midway between those of the film's equilibria with its two neighbouring solids. In rev-vdW-DF2's tests of this slab with Cl, CO and an adatom, a finer k-mesh than the energies' moved an energy of adsorption by up to 0.02 eV (1.6%), a wider cell (where the site was the same) by 0.01 eV (1.2%), and more held layers by 0.09 eV (7.5%), where the percentages are of those energies' mean size.", "method": "Plane-wave PAW DFT. rev-vdW-DF2 made the structures and vibrations, from starts that learned potentials proposed, and r²SCAN+rVV10, optB88-vdW and RPBE are single points on those structures. optB88-vdW is close kin to rev-vdW-DF2, so their agreement shows little, and RPBE has no dispersion, so it binds large fragments too weakly. A star marks what is adsorbed. Each fragment is alone in its cell on a clean face, where a film that grows is crowded and rough. Energies are electronic, with no zero-point energy unless they say so. The slab is Co36Si72, with its lowest 54 atoms held, in a cell of 1.12 nm² by 27.5 Å, with a dipole correction. Its k-mesh is 2×2 shifted for structures and 3×3 shifted for energies, which are extrapolated from a Gaussian smearing of 0.2 eV. Each energy had a search for lower electronic states. rev-vdW-DF2's also tested for a magnet, and the other methods have spin only where it found one. Free molecules and solids were relaxed in rev-vdW-DF2 too, in cells and meshes of their own, and each method has one cutoff for them and the slab. Atoms count as bonded within 1.22 times the sum of their covalent radii plus 0.1 Å, and hollows of different stacking aren't told apart. Wavenumbers are with the slab held still, so by the reduced mass the stretch of a bond to one of its atoms is too low, by up to about half where that atom is much the lighter.", "search": "The learned potential PET-MAD relaxed 40 starts, which were made by docking it at random sites. It then tried 16 changes to the lowest. Another learned potential relaxed 96 more starts. DFT relaxed 4 of the proposed structures.", "known_errors": ["Against 9 binding energies of H, O and small molecules on Ru, Rh and Ir, derived from measurements, the mean absolute error was 0.33 eV (29% of the mean size) in rev-vdW-DF2, 0.49 (43%) in r²SCAN+rVV10, 0.33 (29%) in optB88-vdW and 0.29 (25%) in RPBE. In rev-vdW-DF2, all of them were too strong. RPBE's error is mostly that of NH₃ and two alkanes, which it binds too weakly or not at all. In rev-vdW-DF2, 7 differences between them of over 0.2 eV (0.61 on average) were 25% off, and 100% had the right sign. So rev-vdW-DF2 missed our pass mark (0.2 eV and 25%, with differences under 50% off and 85% right in sign). Trends between faces are barely tested. No measured case had a halogen, a precursor or a large ligand, or was on Mo or a compound.", "A random 75 early fragments were searched again, about three times as hard and from another seed. In rev-vdW-DF2 that found a state over 0.1 eV lower (3% of a mean formation energy) in 6 of them, by at most 0.8 eV. The larger ones among them had had about 50 to 65 starts on PET-MAD, where later ones have 112."], "formation_energy_eV": {"reaction": "CH4(g) + NH3(g) → CHNH2* + 2 H2(g)", "rev-vdW-DF2": 1.21, "r²SCAN+rVV10": 1.26, "optB88-vdW": 1.25, "RPBE": 1.97, "range": "0.76 eV, 53% of their mean size (0.05 eV without RPBE)", "signs": "agree"}, "in_rev-vdW-DF2": {"bonded": "C to 1 Co and 1 Si; N to 1 Si", "bonds_to_the_slab_Å": {"C1–Si(s)": [1.89], "C1–Co(s)": [2.01], "N3–Si(s)": [2.03]}, "own_bonds_Å": {"C1–H2": 1.1, "C1–N3": 1.5, "N3–H4": 1.03, "N3–H5": 1.03}, "bader_charge_e": -0.93, "bader_charges_e": {"C1": -0.58, "H2": 0.03, "N3": -1.16, "H4": 0.39, "H5": 0.39}, "work_function_eV": {"clean": 5.15, "with_it": 4.3}, "d_band_centre_of_the_bonded_atoms_when_clean_eV": -1.26, "largest_move_of_a_slab_atom_Å": 0.15, "wavenumbers_cm-1": "142 242 340 428 519 611 775 914 1045 1075 1264 1526 2990 3236 3373", "poses_and_their_eV_above_it_on_the_structures_mesh": [["C to 1 Co and 1 Si; N to 1 Si", 0.0], ["C to 1 Si", 0.04]], "structure_Å": "C1 0.00 0.00 1.19; H2 0.28 0.77 1.92; N3 -1.16 -0.81 1.71; H4 -0.91 -1.79 1.90; H5 -1.55 -0.40 2.56; Co(s) -0.50 0.49 -0.68; Si(s) 1.39 -0.73 0.14; Si(s) -2.34 -0.75 0.06"}, "run_times": ["a search for a fragment's poses with the learned potential PET-MAD (113 atoms): 202 s on 16 vCPUs (Intel Xeon).", "relaxations with a learned potential, and not DFT (113 atoms): 10 s on one shared H100.", "rev-vdW-DF2 relaxation of a slab, 5 runs (108 to 113 atoms): 32 to 448 s each on 16 vCPUs (AMD EPYC).", "rev-vdW-DF2 single point on a slab, with a search for lower electronic states, 4 runs (108 to 113 atoms): 19 to 451 s each on 16 vCPUs (AMD EPYC).", "r²SCAN+rVV10 single point on a slab, with a search for lower electronic states, 2 runs (108 to 113 atoms): 115 to 227 s each on 16 vCPUs (AMD EPYC).", "optB88-vdW single point on a slab, with a search for lower electronic states, 2 runs (108 to 113 atoms): 45 to 89 s each on 16 vCPUs (AMD EPYC).", "RPBE single point on a slab, with a search for lower electronic states, 2 runs (108 to 113 atoms): 34 to 93 s each on 16 vCPUs (AMD EPYC, Intel Xeon).", "rev-vdW-DF2 force constants of an adsorbate by finite differences in the DFT code (113 atoms): 595 s on 16 vCPUs (AMD EPYC)."]}